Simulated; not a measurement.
{"material": "Cd on CdZnTe₂(001)", "family": "semiconductors under one contact", "design": {"semiconductor": "CdZnTe2", "face": "(001)", "contact": "Cd"}, "name": "Cd on CdZnTe₂(001)", "semiconductor": "CdZnTe2", "semiconductor_face": "(001)", "contact": "Cd", "contact_structure": "hcp", "contact_space_group": "P6_3/mmc", "spin": "none, so any magnetic order is left out", "terminating_element": null, "segregated_element": null, "method": "Periodic cells of alternating semiconductor and contact, each with two interfaces and its own orientation of the contact, which takes the strain. The learned potential PET-MAD chose each cell's endings and arrangement. Our DFT code then relaxed all but the semiconductor's middle in r²SCAN (PAW, 480 eV). A barrier joins r²SCAN's Fermi level to the bulk's HSE06 band edges through the electrostatic potential in that middle, with spin–orbit coupling in the valence edge. It and the interface energy are means of the cell's two interfaces. The interface energy is against the bulk semiconductor and the strained contact, whose strain energy is the learned potential's, at the chemical potentials given, which are in the middle of any range that is left free, and against the pure element for any added atoms. That with no reservoir has each cell at the potentials that favour it least, of those that the two crystals allow with the difference between the two mixed elements held as given. A relaxation has settled once its forces are under 0.12 eV/Å and the next step promises under 0.03 eV, or once they are under 0.35 eV/Å and two steps have gained under 0.03 eV.", "check_against_measurements": {"summary": "The calculated electron barriers were compared with 84 published values, for cleanly laid metals and a few silicides on 16 semiconductors, and their difference between two semiconductors under one contact was 0.42 eV off (root mean square), or 0.38 eV without two partly finished cases. Diamond, SiC, GaN and ZnO were then set aside, as their barriers had been 0.6 to 1.2 eV off in separate checks of changing the contact, and on the other eleven it was 0.30 eV off, against 0.58 eV for predicting none, with barriers that were 0.16 eV too low on average, and nearly 0.4 eV on ZnS, ZnTe and CdTe. The difference between two contacts on one III–V crystal was worse than predicting none, and so was that between two nitrides or other such compounds on Si or Ge. On Ge, counting a later comparison, six of the seven contacts that were calculated under 0.35 eV measure 0.49 to 0.60. The ordered alloys, InAs, GaSb, AlSb, AlP, BP, BAs, BeTe, CdSe, the polar faces of CdS, compound contacts on any of these but Si and Ge, hole barriers, interface energies and the effect of changing the face are unchecked.", "properties": {"electron barrier": {"bar": "missed, with an error in a change of 0.42 eV, against a bar of 0.40 and 1.50 for predicting no change, once two partly finished cases are counted", "least_change_taken_as_resolved": "0.45 eV"}}, "failed": {"a barrier's change between two contacts on one III–V crystal": "an error in a change of 0.22 eV, against a bar of 0.40 and 0.17 for predicting no change", "a barrier's change between two nitrides or other such compounds on Si or Ge": "an error in a change of 0.36 eV, against a bar of 0.40 and 0.26 for predicting no change"}}, "notes": ["every interface is clean and at 0 K; the search lets the outer 3 to 4 Å of each crystal mix, which for a reactive metal can take up most or all of the contact, as that may be only 11 Å thick", "the search is short and can miss the lowest arrangement, and the barriers have no image lowering or band bending", "the k-mesh is shifted to leave out the zone's centre, so states at a band's very edge aren't sampled; a negative barrier means that the Fermi level lies in the band, and its size is rough", "VASP supplied the band edges' small steps from the k-mesh to the true extrema, and the spin–orbit shift", "the two mixed elements' chemical potentials differ as the energies of formation of CdTe and ZnTe do, or as nearly as the contact allows", "CdZnTe₂ is an ordered crystal, which stands for the alloy with equal parts", "a parent compound's calculated gap is 0.2 to 0.4 eV too narrow, so this crystal's is probably narrower than the real alloy's"], "caution": "Some of these results are doubtful; see the notes after them.", "electron_barrier_eV": 0.47, "hole_barrier_eV": 1.01, "hse06_band_gap_eV": 1.48, "interface_energy_J_per_m2": 0.44, "interface_energy_with_no_reservoir_J_per_m2": 0.44, "values_are": "means over the cells", "cells_without_a_result": 0, "barrier_standard_error_eV": 0.07, "barrier_standard_error_is": "from the 0.14 eV by which such a contact's cells usually scatter", "chemical_potentials_against_the_elements_eV": {"Cd": 0.0, "Zn": 0.0, "Te": -1.11}, "cells": [{"contact_face": "(0001)", "contact_strains_percent": [4.4, 0.4], "area_angstrom2": 119.8, "formula": "Cd120Te48Zn24", "electron_barrier_eV": 0.48, "hole_barrier_eV": 0.99, "interface_energy_J_per_m2": 0.42, "k_mesh": [4, 2, 1], "largest_force_eV_per_angstrom": 0.08, "relaxation_settled": true, "thickest_mixed_layer_angstrom": 0.0, "contact_atoms": 90, "contact_atoms_over_3.6_angstrom_from_the_semiconductors": 61, "structure_from_the_learned_potential": {"lattice_angstrom": [[-8.936, 0.0, 0.0], [-4.468, -13.403, 0.0], [-0.762, -3.477, 43.833]], "species": ["Cd", "Cd", "Cd", "Cd", "Cd", "Cd", "Cd", "Cd", "Cd", "Cd", "Cd", "Cd", "Cd", "Cd", "Cd", "Cd", "Cd", "Cd", "Cd", "Cd", "Cd", "Cd", "Cd", "Cd", "Cd", "Cd", "Cd", "Cd", "Cd", "Cd", "Cd", "Cd", "Cd", "Cd", "Cd", "Cd", "Te", "Te", "Te", "Te", "Te", "Te", "Zn", "Zn", "Zn", "Zn", "Zn", "Zn", "Te", "Te", "Te", "Te", "Te", "Te", "Cd", "Cd", "Cd", "Cd", "Cd", "Cd", "Te", "Te", "Te", "Te", "Te", "Te", "Zn", "Zn", "Zn", "Zn", "Zn", "Zn", "Te", "Te", "Te", "Te", "Te", "Te", "Cd", "Cd", "Cd", "Cd", "Cd", "Cd", "Te", "Te", "Te", "Te", "Te", "Te", "Zn", "Zn", "Zn", "Zn", "Zn", "Zn", "Te", "Te", "Te", "Te", "Te", "Te", "Cd", "Cd", "Cd", "Cd", "Cd", "Cd", "Te", "Te", "Te", "Te", "Te", "Te", "Zn", "Zn", "Zn", "Zn", "Zn", "Zn", "Te", "Te", "Te", "Te", "Te", "Te", "Cd", "Cd", "Cd", "Cd", "Cd", "Cd", "Cd", "Cd", "Cd", "Cd", "Cd", "Cd", "Cd", "Cd", "Cd", "Cd", "Cd", "Cd", "Cd", "Cd", "Cd", "Cd", "Cd", "Cd", "Cd", "Cd", "Cd", "Cd", "Cd", "Cd", "Cd", "Cd", "Cd", "Cd", "Cd", "Cd", "Cd", "Cd", "Cd", "Cd", "Cd", "Cd", "Cd", "Cd", "Cd", "Cd", "Cd", "Cd", "Cd", "Cd", "Cd", "Cd", "Cd", "Cd", "Cd", "Cd", "Cd", "Cd", "Cd", "Cd", "Cd", "Cd", "Cd", "Cd", "Cd", "Cd"], "cartesian_positions_angstrom": [[-8.203, -9.963, -16.251], [-5.188, -9.963, -16.254], [-0.709, -1.908, -16.271], [-3.744, -1.913, -16.267], [-5.208, -4.582, -16.23], [-8.182, -4.578, -16.224], [-11.165, -9.952, -16.128], [-2.23, -4.628, -16.171], [-6.695, -1.882, -16.13], [-6.697, -7.269, -16.112], [-3.729, -7.253, -16.102], [-9.663, -7.251, -16.092], [-6.697, -12.712, -15.992], [-12.65, -12.629, -15.992], [-9.678, -12.632, -15.979], [-2.222, -2.735, -13.769], [-6.698, -10.606, -13.717], [-6.688, -5.221, -13.547], [-11.164, -8.145, -13.505], [-8.244, -2.661, -13.463], [-5.136, -2.662, -13.466], [-3.786, -10.687, -13.348], [-9.612, -10.693, -13.358], [-8.219, -8.041, -13.364], [-5.176, -8.033, -13.372], [-11.169, -13.386, -13.276], [-3.738, -5.316, -13.31], [-9.64, -5.316, -13.31], [-5.193, -13.391, -13.227], [-8.21, -13.395, -13.202], [-6.7, -6.837, -11.097], [-2.228, -1.601, -11.062], [-6.695, -11.775, -11.059], [-2.226, -6.568, -11.054], [-6.696, -1.842, -11.016], [-11.164, -11.574, -10.956], [-8.957, -2.214, -9.335], [-4.498, -11.189, -9.308], [-4.445, -2.215, -9.333], [-8.901, -11.187, -9.308], [-4.478, -6.7, -9.312], [-8.924, -6.698, -9.307], [-8.933, -8.935, -7.824], [-8.933, -4.457, -7.829], [-4.467, -8.936, -7.825], [-4.468, -4.46, -7.83], [-4.47, -0.006, -7.811], [0.005, -0.007, -7.81], [-11.169, -8.936, -6.376], [-2.234, -4.468, -6.376], [-6.702, -8.936, -6.376], [-6.702, -4.468, -6.376], [-6.702, 0.0, -6.376], [-2.234, 0.0, -6.376], [-11.169, -11.169, -4.653], [-2.234, -6.702, -4.653], [-6.702, -11.169, -4.653], [-6.702, -6.702, -4.653], [-6.702, -2.234, -4.653], [-2.234, -2.234, -4.653], [-8.936, -11.169, -2.929], [-8.936, -6.702, -2.929], [-4.468, -11.169, -2.929], [-4.468, -6.702, -2.929], [-4.468, -2.234, -2.929], [-8.936, -2.234, -2.929], [-8.936, -8.936, -1.464], [-8.936, -4.468, -1.464], [-4.468, -8.936, -1.464], [-4.468, -4.468, -1.464], [-4.468, 0.0, -1.464], [0.0, 0.0, -1.464], [-11.169, -8.936, 0.0], [-2.234, -4.468, 0.0], [-6.702, -8.936, 0.0], [-6.702, -4.468, 0.0], [-6.702, 0.0, 0.0], [-2.234, 0.0, 0.0], [-11.169, -11.169, 1.724], [-2.234, -6.702, 1.724], [-6.702, -11.169, 1.724], [-6.702, -6.702, 1.724], [-6.702, -2.234, 1.724], [-2.234, -2.234, 1.724], [-8.936, -11.169, 3.447], [-8.936, -6.702, 3.447], [-4.468, -11.169, 3.447], [-4.468, -6.702, 3.447], [-4.468, -2.234, 3.447], [-8.936, -2.234, 3.447], [-8.936, -8.936, 4.912], [-8.936, -4.468, 4.912], [-4.468, -8.936, 4.912], [-4.468, -4.468, 4.912], [-4.468, 0.0, 4.912], [0.0, 0.0, 4.912], [-11.169, -8.936, 6.376], [-2.234, -4.468, 6.376], [-6.702, -8.936, 6.376], [-6.702, -4.468, 6.376], [-6.702, 0.0, 6.376], [-2.234, 0.0, 6.376], [-11.162, -11.167, 8.092], [-2.228, -6.701, 8.09], [-6.697, -11.167, 8.091], [-6.696, -6.701, 8.09], [-6.695, -2.236, 8.092], [-2.228, -2.235, 8.092], [-4.464, -6.668, 9.818], [-4.464, -11.145, 9.817], [-8.932, -2.275, 9.82], [-8.932, -6.753, 9.819], [-4.463, -2.234, 9.835], [-8.931, -11.185, 9.836], [0.003, -0.007, 11.219], [-8.932, -4.534, 11.266], [-4.466, -8.89, 11.262], [-4.469, -0.009, 11.283], [-4.464, -4.453, 11.297], [-8.933, -8.968, 11.301], [-2.204, -0.005, 12.743], [-11.2, -13.41, 12.75], [-6.712, -4.491, 12.774], [-2.218, -4.493, 12.775], [-11.186, -8.942, 12.775], [-6.684, -8.937, 12.776], [-1.519, -2.226, 14.366], [-7.413, -2.229, 14.373], [-5.988, -11.196, 14.386], [-11.892, -11.198, 14.393], [-11.169, -6.718, 14.548], [-6.676, -6.713, 14.548], [-8.961, -8.084, 16.462], [-4.476, -5.413, 16.473], [-4.486, -0.038, 16.699], [-8.943, -2.703, 16.772], [-4.485, -10.796, 16.814], [-7.424, -0.047, 16.902], [-1.546, -0.042, 16.894], [-3.039, -2.739, 16.917], [-7.523, -10.747, 16.942], [-5.908, -2.746, 16.926], [-3.023, -8.153, 16.977], [-5.975, -8.156, 16.986], [-10.392, -10.746, 16.966], [-7.485, -5.347, 17.004], [-10.409, -5.341, 17.005], [-8.945, -0.908, 19.539], [-3.011, -6.226, 19.526], [-5.948, -6.226, 19.533], [-5.96, -11.616, 19.581], [-7.45, -3.543, 19.588], [-10.419, -8.915, 19.586], [-7.473, -8.92, 19.593], [-2.998, -0.864, 19.633], [-11.931, -11.617, 19.587], [-4.476, -3.549, 19.609], [-1.503, -3.543, 19.595], [-8.947, -6.278, 19.597], [-5.954, -0.864, 19.637], [-8.945, -11.607, 19.635], [-4.478, -8.93, 19.637], [-4.482, -0.04, 22.318], [-7.463, -0.052, 22.294], [-5.968, -2.727, 22.332], [-1.494, -0.05, 22.295], [-8.946, -2.73, 22.273], [-7.455, -5.393, 22.264], [-2.992, -2.729, 22.324], [-10.44, -5.396, 22.269], [-8.95, -8.085, 22.258], [-4.478, -5.399, 22.235], [-2.985, -8.084, 22.277], [-10.441, -10.77, 22.312], [-5.968, -8.077, 22.278], [-4.478, -10.778, 22.273], [-7.453, -10.771, 22.3], [-8.943, -11.581, 25.016], [-11.923, -11.594, 25.006], [-5.977, -0.88, 25.008], [-5.964, -11.581, 25.005], [-8.934, -0.88, 24.987], [-7.458, -3.535, 25.044], [-2.985, -0.885, 24.972], [-1.494, -3.526, 25.038], [-8.934, -6.217, 24.934], [-4.477, -3.528, 25.057], [-2.988, -6.234, 24.919], [-10.434, -8.916, 24.984], [-5.971, -6.214, 24.935], [-4.472, -8.921, 24.971], [-7.456, -8.91, 24.938]]}, "structure_relaxed_in_r2scan": {"lattice_angstrom": [[-8.936, 0.0, 0.0], [-4.468, -13.403, 0.0], [-0.76, -3.491, 43.782]], "species": ["Cd", "Cd", "Cd", "Cd", "Cd", "Cd", "Cd", "Cd", "Cd", "Cd", "Cd", "Cd", "Cd", "Cd", "Cd", "Cd", "Cd", "Cd", "Cd", "Cd", "Cd", "Cd", "Cd", "Cd", "Cd", "Cd", "Cd", "Cd", "Cd", "Cd", "Cd", "Cd", "Cd", "Cd", "Cd", "Cd", "Te", "Te", "Te", "Te", "Te", "Te", "Zn", "Zn", "Zn", "Zn", "Zn", "Zn", "Te", "Te", "Te", "Te", "Te", "Te", "Cd", "Cd", "Cd", "Cd", "Cd", "Cd", "Te", "Te", "Te", "Te", "Te", "Te", "Zn", "Zn", "Zn", "Zn", "Zn", "Zn", "Te", "Te", "Te", "Te", "Te", "Te", "Cd", "Cd", "Cd", "Cd", "Cd", "Cd", "Te", "Te", "Te", "Te", "Te", "Te", "Zn", "Zn", "Zn", "Zn", "Zn", "Zn", "Te", "Te", "Te", "Te", "Te", "Te", "Cd", "Cd", "Cd", "Cd", "Cd", "Cd", "Te", "Te", "Te", "Te", "Te", "Te", "Zn", "Zn", "Zn", "Zn", "Zn", "Zn", "Te", "Te", "Te", "Te", "Te", "Te", "Cd", "Cd", "Cd", "Cd", "Cd", "Cd", "Cd", "Cd", "Cd", "Cd", "Cd", "Cd", "Cd", "Cd", "Cd", "Cd", "Cd", "Cd", "Cd", "Cd", "Cd", "Cd", "Cd", "Cd", "Cd", "Cd", "Cd", "Cd", "Cd", "Cd", "Cd", "Cd", "Cd", "Cd", "Cd", "Cd", "Cd", "Cd", "Cd", "Cd", "Cd", "Cd", "Cd", "Cd", "Cd", "Cd", "Cd", "Cd", "Cd", "Cd", "Cd", "Cd", "Cd", "Cd", "Cd", "Cd", "Cd", "Cd", "Cd", "Cd", "Cd", "Cd", "Cd", "Cd", "Cd", "Cd"], "cartesian_positions_angstrom": [[-8.197, -9.964, -16.245], [-5.194, -9.976, -16.204], [-0.724, -1.915, -16.205], [-3.74, -1.92, -16.239], [-5.21, -4.588, -16.201], [-8.192, -4.592, -16.227], [-11.169, -9.99, -16.128], [-2.226, -4.622, -16.122], [-6.698, -1.908, -16.123], [-6.7, -7.281, -16.109], [-3.731, -7.262, -16.057], [-9.678, -7.265, -16.072], [-6.704, -12.698, -15.958], [-12.655, -12.641, -15.957], [-9.684, -12.642, -15.981], [-2.235, -2.743, -13.659], [-6.702, -10.615, -13.631], [-6.699, -5.242, -13.537], [-11.16, -8.133, -13.491], [-8.235, -2.686, -13.472], [-5.16, -2.683, -13.475], [-3.778, -10.667, -13.365], [-9.626, -10.68, -13.415], [-8.221, -8.032, -13.443], [-5.17, -8.025, -13.403], [-11.159, -13.372, -13.272], [-3.745, -5.334, -13.386], [-9.646, -5.325, -13.374], [-5.186, -13.402, -13.303], [-8.199, -13.405, -13.33], [-6.703, -6.873, -11.121], [-2.219, -1.441, -11.018], [-6.682, -11.91, -11.034], [-2.238, -6.46, -11.087], [-6.692, -1.708, -11.01], [-11.164, -11.631, -10.98], [-8.942, -2.235, -9.336], [-4.487, -11.184, -9.308], [-4.438, -2.232, -9.34], [-8.898, -11.183, -9.326], [-4.476, -6.706, -9.32], [-8.929, -6.707, -9.327], [-8.938, -8.945, -7.842], [-8.929, -4.465, -7.842], [-4.464, -8.94, -7.837], [-4.473, -4.464, -7.843], [-4.473, -0.013, -7.837], [0.006, -0.014, -7.832], [-11.169, -8.936, -6.376], [-2.234, -4.468, -6.376], [-6.702, -8.936, -6.376], [-6.702, -4.468, -6.376], [-6.702, 0.0, -6.376], [-2.234, 0.0, -6.376], [-11.169, -11.169, -4.653], [-2.234, -6.702, -4.653], [-6.702, -11.169, -4.653], [-6.702, -6.702, -4.653], [-6.702, -2.234, -4.653], [-2.234, -2.234, -4.653], [-8.936, -11.169, -2.929], [-8.936, -6.702, -2.929], [-4.468, -11.169, -2.929], [-4.468, -6.702, -2.929], [-4.468, -2.234, -2.929], [-8.936, -2.234, -2.929], [-8.936, -8.936, -1.464], [-8.936, -4.468, -1.464], [-4.468, -8.936, -1.464], [-4.468, -4.468, -1.464], [-4.468, 0.0, -1.464], [0.0, 0.0, -1.464], [-11.169, -8.936, 0.0], [-2.234, -4.468, 0.0], [-6.702, -8.936, 0.0], [-6.702, -4.468, 0.0], [-6.702, 0.0, 0.0], [-2.234, 0.0, 0.0], [-11.169, -11.169, 1.724], [-2.234, -6.702, 1.724], [-6.702, -11.169, 1.724], [-6.702, -6.702, 1.724], [-6.702, -2.234, 1.724], [-2.234, -2.234, 1.724], [-8.936, -11.169, 3.447], [-8.936, -6.702, 3.447], [-4.468, -11.169, 3.447], [-4.468, -6.702, 3.447], [-4.468, -2.234, 3.447], [-8.936, -2.234, 3.447], [-8.936, -8.936, 4.912], [-8.936, -4.468, 4.912], [-4.468, -8.936, 4.912], [-4.468, -4.468, 4.912], [-4.468, 0.0, 4.912], [0.0, 0.0, 4.912], [-11.169, -8.936, 6.376], [-2.234, -4.468, 6.376], [-6.702, -8.936, 6.376], [-6.702, -4.468, 6.376], [-6.702, 0.0, 6.376], [-2.234, 0.0, 6.376], [-11.166, -11.167, 8.106], [-2.23, -6.702, 8.097], [-6.7, -11.168, 8.107], [-6.698, -6.702, 8.097], [-6.699, -2.236, 8.107], [-2.229, -2.236, 8.107], [-4.464, -6.672, 9.806], [-4.465, -11.142, 9.819], [-8.932, -2.276, 9.822], [-8.932, -6.745, 9.806], [-4.465, -2.24, 9.838], [-8.934, -11.179, 9.839], [0.003, -0.008, 11.236], [-8.932, -4.539, 11.284], [-4.467, -8.882, 11.28], [-4.467, -0.01, 11.297], [-4.464, -4.465, 11.314], [-8.935, -8.953, 11.313], [-2.21, -0.007, 12.737], [-11.191, -13.417, 12.744], [-6.709, -4.506, 12.777], [-2.219, -4.506, 12.774], [-11.18, -8.921, 12.773], [-6.69, -8.917, 12.77], [-1.516, -2.227, 14.385], [-7.466, -2.233, 14.374], [-5.975, -11.191, 14.384], [-11.944, -11.194, 14.368], [-11.191, -6.716, 14.598], [-6.698, -6.718, 14.6], [-8.952, -8.105, 16.512], [-4.477, -5.4, 16.534], [-4.482, -0.051, 16.833], [-8.948, -2.724, 16.766], [-4.476, -10.792, 16.778], [-7.436, -0.048, 16.938], [-1.529, -0.049, 16.937], [-3.044, -2.735, 16.934], [-7.508, -10.769, 16.96], [-5.934, -2.73, 16.961], [-3.008, -8.161, 17.041], [-5.953, -8.16, 17.047], [-10.394, -10.763, 16.968], [-7.488, -5.356, 17.065], [-10.428, -5.35, 17.068], [-8.94, -0.89, 19.515], [-3.009, -6.225, 19.531], [-5.94, -6.222, 19.542], [-5.956, -11.588, 19.557], [-7.46, -3.517, 19.601], [-10.41, -8.912, 19.576], [-7.47, -8.923, 19.58], [-2.99, -0.867, 19.62], [-11.936, -11.585, 19.554], [-4.474, -3.548, 19.606], [-1.498, -3.517, 19.585], [-8.937, -6.279, 19.588], [-5.963, -0.867, 19.64], [-8.944, -11.615, 19.641], [-4.473, -8.933, 19.667], [-4.481, -0.043, 22.27], [-7.474, -0.04, 22.302], [-5.972, -2.729, 22.333], [-1.497, -0.046, 22.276], [-8.95, -2.713, 22.271], [-7.464, -5.379, 22.251], [-2.985, -2.735, 22.332], [-10.438, -5.386, 22.229], [-8.951, -8.09, 22.237], [-4.475, -5.395, 22.196], [-2.992, -8.089, 22.288], [-10.454, -10.769, 22.294], [-5.97, -8.1, 22.276], [-4.479, -10.788, 22.256], [-7.451, -10.781, 22.327], [-8.944, -11.582, 24.978], [-11.923, -11.588, 25.008], [-5.978, -0.879, 24.959], [-5.954, -11.588, 25.004], [-8.936, -0.893, 24.973], [-7.459, -3.532, 25.046], [-2.982, -0.876, 24.942], [-1.487, -3.529, 25.058], [-8.936, -6.217, 24.907], [-4.472, -3.529, 25.054], [-2.98, -6.218, 24.883], [-10.441, -8.918, 24.968], [-5.971, -6.216, 24.881], [-4.468, -8.917, 24.986], [-7.45, -8.908, 24.935]]}}, {"contact_face": "(0001)", "contact_strains_percent": [6.5, 2.5], "area_angstrom2": 99.8, "formula": "Cd97Te40Zn20", "electron_barrier_eV": 0.46, "hole_barrier_eV": 1.01, "interface_energy_J_per_m2": 0.47, "k_mesh": [4, 2, 1], "largest_force_eV_per_angstrom": 0.117, "relaxation_settled": true, "thickest_mixed_layer_angstrom": 0.0, "contact_atoms": 72, "contact_atoms_over_3.6_angstrom_from_the_semiconductors": 45, "structure_from_the_learned_potential": {"lattice_angstrom": [[4.468, 4.468, 0.0], [-13.403, 8.936, 0.0], [-1.425, 3.729, 43.035]], "species": ["Cd", "Cd", "Cd", "Cd", "Cd", "Cd", "Cd", "Cd", "Cd", "Cd", "Cd", "Cd", "Cd", "Cd", "Cd", "Cd", "Cd", "Cd", "Cd", "Cd", "Cd", "Cd", "Cd", "Cd", "Cd", "Cd", "Cd", "Cd", "Cd", "Te", "Te", "Te", "Te", "Te", "Zn", "Zn", "Zn", "Zn", "Zn", "Te", "Te", "Te", "Te", "Te", "Cd", "Cd", "Cd", "Cd", "Cd", "Te", "Te", "Te", "Te", "Te", "Zn", "Zn", "Zn", "Zn", "Zn", "Te", "Te", "Te", "Te", "Te", "Cd", "Cd", "Cd", "Cd", "Cd", "Te", "Te", "Te", "Te", "Te", "Zn", "Zn", "Zn", "Zn", "Zn", "Te", "Te", "Te", "Te", "Te", "Cd", "Cd", "Cd", "Cd", "Cd", "Te", "Te", "Te", "Te", "Te", "Zn", "Zn", "Zn", "Zn", "Zn", "Te", "Te", "Te", "Te", "Te", "Cd", "Cd", "Cd", "Cd", "Cd", "Cd", "Cd", "Cd", "Cd", "Cd", "Cd", "Cd", "Cd", "Cd", "Cd", "Cd", "Cd", "Cd", "Cd", "Cd", "Cd", "Cd", "Cd", "Cd", "Cd", "Cd", "Cd", "Cd", "Cd", "Cd", "Cd", "Cd", "Cd", "Cd", "Cd", "Cd", "Cd", "Cd", "Cd", "Cd", "Cd", "Cd", "Cd", "Cd", "Cd", "Cd", "Cd", "Cd", "Cd", "Cd", "Cd", "Cd", "Cd"], "cartesian_positions_angstrom": [[0.128, 1.046, -16.14], [-10.296, 9.249, -16.159], [-5.153, 10.728, -16.063], [-6.549, 5.54, -15.926], [-0.63, 4.085, -15.953], [-8.17, 11.458, -15.992], [1.57, 6.282, -15.919], [-3.562, 4.814, -15.87], [2.33, 3.371, -15.953], [-7.293, 8.558, -15.924], [-1.409, 7.047, -15.82], [-4.353, 7.797, -15.775], [-0.867, 2.176, -13.589], [-11.443, 10.361, -13.654], [-10.855, 7.486, -13.599], [-8.015, 6.803, -13.606], [-2.558, 8.56, -13.187], [-1.722, 4.947, -13.191], [-4.514, 6.028, -13.223], [-4.225, 3.006, -13.321], [-8.608, 9.658, -13.204], [-9.23, 12.694, -13.222], [1.216, 4.564, -13.136], [-5.597, 8.856, -13.059], [-2.298, 2.309, -11.129], [-6.633, 6.524, -11.13], [2.27, 2.655, -11.078], [-2.241, 6.722, -11.011], [-6.712, 10.696, -11.025], [-0.013, 2.252, -9.378], [-8.906, 6.688, -9.357], [-8.935, 11.171, -9.3], [-4.486, 6.703, -9.26], [0.007, 6.704, -9.275], [-8.947, 8.916, -7.833], [-4.465, 4.466, -7.802], [-4.464, 8.969, -7.818], [0.016, 0.03, -7.84], [-0.003, 4.439, -7.828], [-11.169, 8.936, -6.376], [-2.234, 8.936, -6.376], [-6.702, 8.936, -6.376], [2.234, 4.468, -6.376], [-2.234, 4.468, -6.376], [-6.702, 11.169, -4.653], [-2.234, 6.702, -4.653], [-6.702, 6.702, -4.653], [-11.169, 11.169, -4.653], [-2.234, 2.234, -4.653], [-8.936, 6.702, -2.929], [0.0, 6.702, -2.929], [-4.468, 6.702, -2.929], [-8.936, 11.169, -2.929], [0.0, 2.234, -2.929], [-8.936, 8.936, -1.464], [-4.468, 4.468, -1.464], [-4.468, 8.936, -1.464], [0.0, 0.0, -1.464], [0.0, 4.468, -1.464], [-11.169, 8.936, 0.0], [-2.234, 8.936, 0.0], [-6.702, 8.936, 0.0], [2.234, 4.468, 0.0], [-2.234, 4.468, 0.0], [-6.702, 11.169, 1.724], [-2.234, 6.702, 1.724], [-6.702, 6.702, 1.724], [-11.169, 11.169, 1.724], [-2.234, 2.234, 1.724], [-8.936, 6.702, 3.447], [0.0, 6.702, 3.447], [-4.468, 6.702, 3.447], [-8.936, 11.169, 3.447], [0.0, 2.234, 3.447], [-8.936, 8.936, 4.912], [-4.468, 4.468, 4.912], [-4.468, 8.936, 4.912], [0.0, 0.0, 4.912], [0.0, 4.468, 4.912], [-11.169, 8.936, 6.376], [-2.234, 8.936, 6.376], [-6.702, 8.936, 6.376], [2.234, 4.468, 6.376], [-2.234, 4.468, 6.376], [-6.703, 11.167, 8.091], [-2.252, 6.702, 8.09], [-6.684, 6.705, 8.092], [-11.141, 11.17, 8.091], [-2.227, 2.234, 8.082], [-0.003, 6.698, 9.8], [0.01, 2.213, 9.801], [-8.93, 6.7, 9.818], [-8.921, 11.14, 9.846], [-4.47, 6.712, 9.853], [0.002, 4.456, 11.222], [-4.488, 4.444, 11.265], [-13.361, 8.928, 11.266], [-4.451, 8.969, 11.293], [-8.958, 8.896, 11.305], [2.234, 4.451, 12.693], [-2.226, 4.437, 12.707], [-6.701, 8.946, 12.766], [-6.685, 4.454, 12.807], [-11.185, 8.944, 12.822], [-6.186, 6.734, 14.479], [-2.176, 2.196, 14.472], [-7.166, 11.15, 14.533], [-2.24, 6.631, 14.516], [2.162, 2.318, 14.566], [-4.321, 5.592, 16.506], [-8.971, 12.234, 16.587], [-0.31, 1.889, 16.621], [-4.997, 8.585, 16.646], [-8.048, 9.222, 16.708], [1.63, 4.337, 16.744], [-1.334, 4.797, 16.725], [-3.731, 2.716, 16.821], [-10.184, 6.94, 17.022], [-2.11, 7.938, 17.046], [-10.976, 9.744, 16.952], [-7.318, 6.334, 17.085], [-3.088, 4.417, 19.321], [-2.348, 1.431, 19.338], [-0.119, 3.597, 19.309], [2.855, 2.9, 19.3], [-7.634, 11.082, 19.374], [0.589, 0.647, 19.345], [-3.904, 7.326, 19.379], [-6.804, 8.17, 19.437], [-0.854, 6.587, 19.442], [-6.049, 5.146, 19.519], [-4.595, 10.313, 19.59], [-9.789, 8.82, 19.52], [-3.564, 2.611, 21.927], [-0.601, 1.844, 21.911], [-1.335, 4.81, 21.911], [1.644, 4.078, 21.876], [-8.782, 12.278, 21.931], [-10.292, 7.078, 22.059], [-7.289, 6.348, 22.056], [-11.025, 10.06, 21.955], [-8.027, 9.316, 22.005], [-5.064, 8.539, 22.027], [-2.088, 7.816, 21.976], [-4.294, 5.584, 21.971], [-4.792, 3.807, 24.517], [-1.827, 3.023, 24.474], [-2.575, 6.053, 24.487], [0.417, 5.303, 24.405], [3.441, 4.522, 24.46], [-11.466, 8.238, 24.557], [-8.504, 7.519, 24.607], [1.158, 2.302, 24.437], [-9.227, 10.497, 24.531], [-6.251, 9.752, 24.61], [-3.291, 9.035, 24.559], [-5.528, 6.786, 24.596]]}, "structure_relaxed_in_r2scan": {"lattice_angstrom": [[4.468, 4.468, 0.0], [-13.403, 8.936, 0.0], [-1.421, 3.722, 42.942]], "species": ["Cd", "Cd", "Cd", "Cd", "Cd", "Cd", "Cd", "Cd", "Cd", "Cd", "Cd", "Cd", "Cd", "Cd", "Cd", "Cd", "Cd", "Cd", "Cd", "Cd", "Cd", "Cd", "Cd", "Cd", "Cd", "Cd", "Cd", "Cd", "Cd", "Te", "Te", "Te", "Te", "Te", "Zn", "Zn", "Zn", "Zn", "Zn", "Te", "Te", "Te", "Te", "Te", "Cd", "Cd", "Cd", "Cd", "Cd", "Te", "Te", "Te", "Te", "Te", "Zn", "Zn", "Zn", "Zn", "Zn", "Te", "Te", "Te", "Te", "Te", "Cd", "Cd", "Cd", "Cd", "Cd", "Te", "Te", "Te", "Te", "Te", "Zn", "Zn", "Zn", "Zn", "Zn", "Te", "Te", "Te", "Te", "Te", "Cd", "Cd", "Cd", "Cd", "Cd", "Te", "Te", "Te", "Te", "Te", "Zn", "Zn", "Zn", "Zn", "Zn", "Te", "Te", "Te", "Te", "Te", "Cd", "Cd", "Cd", "Cd", "Cd", "Cd", "Cd", "Cd", "Cd", "Cd", "Cd", "Cd", "Cd", "Cd", "Cd", "Cd", "Cd", "Cd", "Cd", "Cd", "Cd", "Cd", "Cd", "Cd", "Cd", "Cd", "Cd", "Cd", "Cd", "Cd", "Cd", "Cd", "Cd", "Cd", "Cd", "Cd", "Cd", "Cd", "Cd", "Cd", "Cd", "Cd", "Cd", "Cd", "Cd", "Cd", "Cd", "Cd", "Cd", "Cd", "Cd", "Cd", "Cd"], "cartesian_positions_angstrom": [[0.172, 1.058, -16.13], [-10.283, 9.293, -16.136], [-5.163, 10.749, -16.011], [-6.547, 5.556, -15.916], [-0.579, 4.098, -15.877], [-8.117, 11.484, -15.978], [1.601, 6.283, -15.92], [-3.534, 4.833, -15.836], [2.371, 3.338, -15.905], [-7.282, 8.582, -15.906], [-1.41, 7.037, -15.779], [-4.328, 7.817, -15.688], [-0.897, 2.143, -13.616], [-11.492, 10.328, -13.568], [-10.796, 7.493, -13.548], [-7.981, 6.82, -13.629], [-2.495, 8.592, -13.176], [-1.719, 4.896, -13.107], [-4.456, 6.046, -13.241], [-4.196, 2.985, -13.39], [-8.614, 9.697, -13.301], [-9.215, 12.664, -13.305], [1.219, 4.538, -13.185], [-5.608, 8.829, -13.083], [-2.325, 2.251, -11.145], [-6.624, 6.528, -11.146], [2.258, 2.786, -11.066], [-2.255, 6.771, -11.02], [-6.717, 10.557, -11.032], [-0.028, 2.247, -9.38], [-8.908, 6.685, -9.365], [-8.935, 11.172, -9.322], [-4.493, 6.69, -9.253], [0.0, 6.703, -9.276], [-8.952, 8.915, -7.852], [-4.465, 4.46, -7.811], [-4.465, 8.968, -7.836], [0.018, 0.025, -7.855], [-0.008, 4.434, -7.844], [-11.169, 8.936, -6.376], [-2.234, 8.936, -6.376], [-6.702, 8.936, -6.376], [2.234, 4.468, -6.376], [-2.234, 4.468, -6.376], [-6.702, 11.169, -4.653], [-2.234, 6.702, -4.653], [-6.702, 6.702, -4.653], [-11.169, 11.169, -4.653], [-2.234, 2.234, -4.653], [-8.936, 6.702, -2.929], [0.0, 6.702, -2.929], [-4.468, 6.702, -2.929], [-8.936, 11.169, -2.929], [0.0, 2.234, -2.929], [-8.936, 8.936, -1.464], [-4.468, 4.468, -1.464], [-4.468, 8.936, -1.464], [0.0, 0.0, -1.464], [0.0, 4.468, -1.464], [-11.169, 8.936, 0.0], [-2.234, 8.936, 0.0], [-6.702, 8.936, 0.0], [2.234, 4.468, 0.0], [-2.234, 4.468, 0.0], [-6.702, 11.169, 1.724], [-2.234, 6.702, 1.724], [-6.702, 6.702, 1.724], [-11.169, 11.169, 1.724], [-2.234, 2.234, 1.724], [-8.936, 6.702, 3.447], [0.0, 6.702, 3.447], [-4.468, 6.702, 3.447], [-8.936, 11.169, 3.447], [0.0, 2.234, 3.447], [-8.936, 8.936, 4.912], [-4.468, 4.468, 4.912], [-4.468, 8.936, 4.912], [0.0, 0.0, 4.912], [0.0, 4.468, 4.912], [-11.169, 8.936, 6.376], [-2.234, 8.936, 6.376], [-6.702, 8.936, 6.376], [2.234, 4.468, 6.376], [-2.234, 4.468, 6.376], [-6.706, 11.167, 8.106], [-2.272, 6.702, 8.108], [-6.678, 6.704, 8.111], [-11.13, 11.17, 8.106], [-2.225, 2.234, 8.094], [-0.006, 6.702, 9.789], [0.019, 2.223, 9.8], [-8.93, 6.714, 9.823], [-8.915, 11.147, 9.864], [-4.477, 6.718, 9.88], [0.012, 4.47, 11.235], [-4.486, 4.426, 11.295], [-13.343, 8.944, 11.286], [-4.45, 8.997, 11.325], [-8.934, 8.896, 11.339], [2.245, 4.477, 12.697], [-2.208, 4.437, 12.71], [-6.691, 8.964, 12.819], [-6.687, 4.465, 12.816], [-11.169, 8.974, 12.835], [-5.873, 6.734, 14.434], [-2.191, 2.218, 14.5], [-7.306, 11.19, 14.534], [-2.649, 6.635, 14.474], [2.068, 2.356, 14.576], [-4.342, 5.542, 16.559], [-8.946, 12.27, 16.641], [-0.25, 1.941, 16.583], [-5.048, 8.571, 16.856], [-8.018, 9.205, 16.751], [1.629, 4.358, 16.764], [-1.367, 4.861, 16.781], [-3.736, 2.69, 16.829], [-10.162, 6.98, 17.005], [-2.099, 7.904, 17.055], [-10.918, 9.78, 16.987], [-7.318, 6.287, 17.005], [-3.124, 4.39, 19.288], [-2.389, 1.412, 19.349], [-0.145, 3.561, 19.24], [2.838, 2.861, 19.26], [-7.592, 11.052, 19.366], [0.554, 0.599, 19.265], [-3.926, 7.286, 19.332], [-6.838, 8.107, 19.45], [-0.899, 6.579, 19.471], [-6.102, 5.148, 19.522], [-4.6, 10.305, 19.611], [-9.778, 8.798, 19.538], [-3.564, 2.632, 21.922], [-0.589, 1.847, 21.855], [-1.326, 4.799, 21.877], [1.644, 4.072, 21.813], [-8.76, 12.291, 21.881], [-10.269, 7.068, 22.084], [-7.27, 6.358, 22.118], [-10.996, 10.07, 21.929], [-8.007, 9.319, 22.008], [-5.056, 8.536, 22.009], [-2.105, 7.816, 21.98], [-4.292, 5.58, 21.928], [-4.776, 3.81, 24.488], [-1.813, 3.035, 24.423], [-2.547, 6.044, 24.434], [0.449, 5.31, 24.313], [3.445, 4.553, 24.371], [-11.442, 8.263, 24.531], [-8.509, 7.514, 24.606], [1.164, 2.32, 24.366], [-9.219, 10.534, 24.476], [-6.247, 9.758, 24.584], [-3.266, 9.036, 24.541], [-5.492, 6.819, 24.563]]}}, {"contact_face": "(10-10)", "contact_strains_percent": [-2.2, -4.7], "area_angstrom2": 79.8, "formula": "Cd64Te36Zn16", "electron_barrier_eV": 0.45, "hole_barrier_eV": 1.03, "interface_energy_J_per_m2": 0.4, "rough_electron_barriers_at_the_semiconductors_upper_and_lower_faces_from_the_field_in_its_middle_eV": [0.34, 0.55], "k_mesh": [4, 2, 1], "largest_force_eV_per_angstrom": 0.063, "relaxation_settled": true, "thickest_mixed_layer_angstrom": 0.0, "contact_atoms": 48, "contact_atoms_over_3.6_angstrom_from_the_semiconductors": 40, "structure_from_the_learned_potential": {"lattice_angstrom": [[4.468, 4.468, 0.0], [-8.936, 8.936, 0.0], [0.879, 0.589, 41.905]], "species": ["Cd", "Cd", "Cd", "Cd", "Cd", "Cd", "Cd", "Cd", "Cd", "Cd", "Cd", "Cd", "Cd", "Cd", "Te", "Te", "Te", "Te", "Cd", "Cd", "Cd", "Cd", "Te", "Te", "Te", "Te", "Zn", "Zn", "Zn", "Zn", "Te", "Te", "Te", "Te", "Cd", "Cd", "Cd", "Cd", "Te", "Te", "Te", "Te", "Zn", "Zn", "Zn", "Zn", "Te", "Te", "Te", "Te", "Cd", "Cd", "Cd", "Cd", "Te", "Te", "Te", "Te", "Zn", "Zn", "Zn", "Zn", "Te", "Te", "Te", "Te", "Cd", "Cd", "Cd", "Cd", "Te", "Te", "Te", "Te", "Zn", "Zn", "Zn", "Zn", "Te", "Te", "Te", "Te", "Cd", "Cd", "Cd", "Cd", "Cd", "Cd", "Cd", "Cd", "Cd", "Cd", "Cd", "Cd", "Cd", "Cd", "Cd", "Cd", "Cd", "Cd", "Cd", "Cd", "Cd", "Cd", "Cd", "Cd", "Cd", "Cd", "Cd", "Cd", "Cd", "Cd", "Cd", "Cd", "Cd", "Cd"], "cartesian_positions_angstrom": [[-0.253, 3.696, -17.017], [-2.856, 4.742, -16.947], [-1.098, 10.073, -16.823], [2.419, 2.847, -16.63], [-3.777, 10.964, -16.715], [0.258, 0.736, -17.037], [-6.063, 8.634, -16.956], [-3.346, 7.79, -16.81], [2.05, 6.022, -16.636], [-0.674, 6.88, -16.69], [-4.534, 12.689, -14.454], [-4.442, 4.147, -14.451], [0.075, 5.15, -14.436], [-4.493, 9.252, -14.454], [-2.182, 4.482, -12.794], [2.245, 4.474, -12.726], [-2.235, 8.946, -12.751], [-6.765, 8.934, -12.804], [-2.163, 2.263, -11.017], [-2.274, 6.701, -11.026], [2.17, 2.22, -11.019], [-6.654, 6.728, -11.027], [0.005, 6.707, -9.343], [-4.472, 11.163, -9.344], [-4.465, 6.703, -9.277], [0.002, 2.234, -9.252], [-0.0, 8.917, -7.836], [-4.465, 8.954, -7.835], [-0.001, -0.032, -7.832], [0.003, 4.497, -7.831], [-2.234, 8.936, -6.376], [-6.702, 8.936, -6.376], [2.234, 4.468, -6.376], [-2.234, 4.468, -6.376], [-2.234, 6.702, -4.653], [-6.702, 6.702, -4.653], [2.234, 2.234, -4.653], [2.234, 6.702, -4.653], [0.0, 6.702, -2.929], [-4.468, 6.702, -2.929], [-4.468, 11.169, -2.929], [0.0, 2.234, -2.929], [0.0, 8.936, -1.464], [-4.468, 8.936, -1.464], [0.0, 0.0, -1.464], [0.0, 4.468, -1.464], [-2.234, 8.936, 0.0], [-6.702, 8.936, 0.0], [2.234, 4.468, 0.0], [-2.234, 4.468, 0.0], [-2.234, 6.702, 1.724], [-6.702, 6.702, 1.724], [2.234, 2.234, 1.724], [2.234, 6.702, 1.724], [0.0, 6.702, 3.447], [-4.468, 6.702, 3.447], [-4.468, 11.169, 3.447], [0.0, 2.234, 3.447], [0.0, 8.936, 4.912], [-4.468, 8.936, 4.912], [0.0, 0.0, 4.912], [0.0, 4.468, 4.912], [-2.234, 8.936, 6.376], [-6.702, 8.936, 6.376], [2.234, 4.468, 6.376], [-2.234, 4.468, 6.376], [-2.238, 6.7, 8.084], [-6.692, 6.704, 8.092], [2.246, 2.233, 8.088], [2.252, 6.704, 8.085], [-4.461, 6.694, 9.834], [0.012, 2.228, 9.828], [0.005, 6.698, 9.807], [-4.461, 11.158, 9.829], [-0.013, -0.011, 11.272], [-4.434, 8.929, 11.288], [-0.03, 8.913, 11.265], [0.033, 4.476, 11.253], [-6.698, 8.897, 12.742], [-2.23, 4.45, 12.706], [2.24, 4.448, 12.785], [-2.227, 8.961, 12.812], [-6.533, 11.101, 14.514], [-2.295, 11.21, 14.627], [-2.543, 6.647, 14.459], [-1.958, 2.256, 14.482], [-0.904, 4.045, 16.651], [-3.783, 4.631, 16.608], [-4.5, 11.15, 16.721], [1.807, 3.281, 17.071], [-2.033, 9.805, 17.129], [-4.262, 7.688, 16.596], [-0.449, 0.958, 16.682], [-6.754, 8.944, 16.767], [-1.488, 6.899, 17.123], [1.239, 6.196, 17.058], [-5.817, 11.658, 19.696], [-3.123, 10.882, 19.712], [0.366, 3.514, 19.607], [-2.244, 4.581, 19.45], [-4.862, 5.609, 19.578], [2.631, 5.837, 19.673], [-8.092, 9.387, 19.483], [0.021, 6.875, 19.794], [-2.669, 7.764, 19.66], [-5.339, 8.646, 19.418], [1.997, 3.878, 22.273], [-4.286, 11.864, 22.502], [-0.726, 4.704, 22.159], [-3.407, 5.588, 22.232], [-1.624, 10.953, 22.392], [1.539, 6.955, 22.524], [-0.263, 1.58, 22.242], [-1.149, 7.844, 22.414], [-3.846, 8.71, 22.231], [-6.508, 9.642, 22.149]]}, "structure_relaxed_in_r2scan": {"lattice_angstrom": [[4.468, 4.468, 0.0], [-8.936, 8.936, 0.0], [0.855, 0.395, 41.791]], "species": ["Cd", "Cd", "Cd", "Cd", "Cd", "Cd", "Cd", "Cd", "Cd", "Cd", "Cd", "Cd", "Cd", "Cd", "Te", "Te", "Te", "Te", "Cd", "Cd", "Cd", "Cd", "Te", "Te", "Te", "Te", "Zn", "Zn", "Zn", "Zn", "Te", "Te", "Te", "Te", "Cd", "Cd", "Cd", "Cd", "Te", "Te", "Te", "Te", "Zn", "Zn", "Zn", "Zn", "Te", "Te", "Te", "Te", "Cd", "Cd", "Cd", "Cd", "Te", "Te", "Te", "Te", "Zn", "Zn", "Zn", "Zn", "Te", "Te", "Te", "Te", "Cd", "Cd", "Cd", "Cd", "Te", "Te", "Te", "Te", "Zn", "Zn", "Zn", "Zn", "Te", "Te", "Te", "Te", "Cd", "Cd", "Cd", "Cd", "Cd", "Cd", "Cd", "Cd", "Cd", "Cd", "Cd", "Cd", "Cd", "Cd", "Cd", "Cd", "Cd", "Cd", "Cd", "Cd", "Cd", "Cd", "Cd", "Cd", "Cd", "Cd", "Cd", "Cd", "Cd", "Cd", "Cd", "Cd", "Cd", "Cd"], "cartesian_positions_angstrom": [[-0.277, 3.692, -16.942], [-2.888, 4.707, -16.931], [-1.091, 10.101, -16.736], [2.436, 2.93, -16.786], [-3.75, 11.032, -16.734], [0.282, 0.766, -16.92], [-6.047, 8.7, -16.949], [-3.372, 7.81, -16.733], [2.048, 6.026, -16.721], [-0.72, 6.817, -16.703], [-4.507, 12.528, -14.394], [-4.461, 3.994, -14.454], [0.048, 5.333, -14.362], [-4.468, 9.502, -14.417], [-2.2, 4.455, -12.788], [2.243, 4.451, -12.764], [-2.226, 8.915, -12.734], [-6.733, 8.913, -12.799], [-2.153, 2.229, -11.039], [-2.289, 6.668, -11.028], [2.158, 2.203, -11.046], [-6.639, 6.705, -11.038], [0.013, 6.694, -9.353], [-4.474, 11.165, -9.359], [-4.467, 6.699, -9.262], [0.004, 2.23, -9.254], [-0.001, 8.904, -7.848], [-4.466, 8.964, -7.847], [-0.002, -0.039, -7.846], [0.002, 4.498, -7.843], [-2.234, 8.936, -6.376], [-6.702, 8.936, -6.376], [2.234, 4.468, -6.376], [-2.234, 4.468, -6.376], [-2.234, 6.702, -4.653], [-6.702, 6.702, -4.653], [2.234, 2.234, -4.653], [2.234, 6.702, -4.653], [0.0, 6.702, -2.929], [-4.468, 6.702, -2.929], [-4.468, 11.169, -2.929], [0.0, 2.234, -2.929], [0.0, 8.936, -1.464], [-4.468, 8.936, -1.464], [0.0, 0.0, -1.464], [0.0, 4.468, -1.464], [-2.234, 8.936, 0.0], [-6.702, 8.936, 0.0], [2.234, 4.468, 0.0], [-2.234, 4.468, 0.0], [-2.234, 6.702, 1.724], [-6.702, 6.702, 1.724], [2.234, 2.234, 1.724], [2.234, 6.702, 1.724], [0.0, 6.702, 3.447], [-4.468, 6.702, 3.447], [-4.468, 11.169, 3.447], [0.0, 2.234, 3.447], [0.0, 8.936, 4.912], [-4.468, 8.936, 4.912], [0.0, 0.0, 4.912], [0.0, 4.468, 4.912], [-2.234, 8.936, 6.376], [-6.702, 8.936, 6.376], [2.234, 4.468, 6.376], [-2.234, 4.468, 6.376], [-2.254, 6.698, 8.1], [-6.677, 6.705, 8.11], [2.232, 2.232, 8.102], [2.255, 6.705, 8.103], [-4.457, 6.714, 9.868], [0.009, 2.244, 9.854], [-0.002, 6.718, 9.808], [-4.462, 11.175, 9.82], [-0.005, -0.014, 11.298], [-4.416, 8.977, 11.323], [-0.043, 8.914, 11.306], [0.03, 4.514, 11.281], [-6.688, 8.891, 12.757], [-2.232, 4.488, 12.737], [2.243, 4.48, 12.804], [-2.225, 9.007, 12.858], [-6.847, 11.106, 14.507], [-2.054, 11.251, 14.75], [-2.888, 6.688, 14.431], [-1.834, 2.302, 14.5], [-0.914, 4.008, 16.736], [-3.82, 4.624, 16.681], [-4.408, 11.344, 16.746], [1.843, 3.343, 17.046], [-2.148, 9.701, 17.193], [-4.31, 7.591, 16.728], [-0.427, 0.993, 16.674], [-6.667, 9.121, 16.759], [-1.494, 6.859, 17.057], [1.222, 6.221, 17.039], [-5.781, 11.704, 19.621], [-3.105, 10.881, 19.756], [0.392, 3.556, 19.546], [-2.264, 4.542, 19.432], [-4.844, 5.66, 19.483], [2.671, 5.89, 19.58], [-8.062, 9.453, 19.405], [0.015, 6.849, 19.802], [-2.641, 7.734, 19.593], [-5.312, 8.686, 19.35], [1.983, 3.827, 22.158], [-4.261, 11.828, 22.402], [-0.726, 4.642, 22.112], [-3.434, 5.48, 22.159], [-1.608, 10.871, 22.372], [1.534, 6.912, 22.437], [-0.247, 1.525, 22.157], [-1.189, 7.729, 22.417], [-3.859, 8.625, 22.139], [-6.505, 9.606, 22.094]]}}, {"contact_face": "(0001)", "contact_strains_percent": [3.9, -5.4], "area_angstrom2": 119.8, "formula": "Cd126Te48Zn24", "electron_barrier_eV": 0.49, "hole_barrier_eV": 0.99, "interface_energy_J_per_m2": 0.49, "k_mesh": [4, 2, 1], "largest_force_eV_per_angstrom": 0.058, "relaxation_settled": true, "thickest_mixed_layer_angstrom": 0.0, "contact_atoms": 96, "contact_atoms_over_3.6_angstrom_from_the_semiconductors": 67, "structure_from_the_learned_potential": {"lattice_angstrom": [[4.468, 8.936, 0.0], [-8.936, 8.936, 0.0], [-0.203, 4.6, 45.169]], "species": ["Cd", "Cd", "Cd", "Cd", "Cd", "Cd", "Cd", "Cd", "Cd", "Cd", "Cd", "Cd", "Cd", "Cd", "Cd", "Cd", "Cd", "Cd", "Cd", "Cd", "Cd", "Cd", "Cd", "Cd", "Cd", "Cd", "Cd", "Cd", "Cd", "Cd", "Cd", "Cd", "Cd", "Cd", "Cd", "Cd", "Cd", "Cd", "Te", "Te", "Te", "Te", "Te", "Te", "Zn", "Zn", "Zn", "Zn", "Zn", "Zn", "Te", "Te", "Te", "Te", "Te", "Te", "Cd", "Cd", "Cd", "Cd", "Cd", "Cd", "Te", "Te", "Te", "Te", "Te", "Te", "Zn", "Zn", "Zn", "Zn", "Zn", "Zn", "Te", "Te", "Te", "Te", "Te", "Te", "Cd", "Cd", "Cd", "Cd", "Cd", "Cd", "Te", "Te", "Te", "Te", "Te", "Te", "Zn", "Zn", "Zn", "Zn", "Zn", "Zn", "Te", "Te", "Te", "Te", "Te", "Te", "Cd", "Cd", "Cd", "Cd", "Cd", "Cd", "Te", "Te", "Te", "Te", "Te", "Te", "Zn", "Zn", "Zn", "Zn", "Zn", "Zn", "Te", "Te", "Te", "Te", "Te", "Te", "Cd", "Cd", "Cd", "Cd", "Cd", "Cd", "Cd", "Cd", "Cd", "Cd", "Cd", "Cd", "Cd", "Cd", "Cd", "Cd", "Cd", "Cd", "Cd", "Cd", "Cd", "Cd", "Cd", "Cd", "Cd", "Cd", "Cd", "Cd", "Cd", "Cd", "Cd", "Cd", "Cd", "Cd", "Cd", "Cd", "Cd", "Cd", "Cd", "Cd", "Cd", "Cd", "Cd", "Cd", "Cd", "Cd", "Cd", "Cd", "Cd", "Cd", "Cd", "Cd", "Cd", "Cd", "Cd", "Cd", "Cd", "Cd", "Cd", "Cd", "Cd", "Cd", "Cd", "Cd", "Cd", "Cd", "Cd", "Cd", "Cd", "Cd"], "cartesian_positions_angstrom": [[-4.548, 13.198, -16.531], [-3.985, 7.612, -16.585], [1.291, 8.187, -16.623], [-1.175, 6.505, -16.657], [-3.721, 4.804, -16.455], [-0.896, 3.703, -16.676], [-4.818, 16.004, -16.506], [-0.634, 0.924, -16.341], [-6.8, 8.733, -16.359], [1.598, 5.377, -16.348], [-4.276, 10.384, -16.427], [-7.075, 11.529, -16.332], [1.072, 10.964, -16.353], [-1.767, 12.076, -16.375], [-2.035, 14.853, -16.296], [-1.521, 9.247, -16.188], [-3.091, 6.411, -13.878], [2.246, 6.936, -13.854], [-6.2, 10.219, -13.544], [-3.946, 14.672, -13.587], [-5.843, 7.429, -13.718], [-3.731, 11.88, -13.69], [-0.84, 10.826, -13.718], [1.938, 9.688, -13.522], [-0.046, 2.441, -13.399], [-2.851, 3.62, -13.564], [-0.346, 5.24, -13.708], [-0.501, 8.049, -13.307], [-8.676, 8.55, -13.271], [-6.495, 13.083, -13.35], [-1.094, 13.565, -12.956], [-3.477, 9.112, -12.907], [-2.298, 15.423, -11.054], [-2.272, 7.089, -11.063], [2.211, 5.87, -11.015], [-6.685, 11.751, -10.875], [-2.176, 2.316, -11.036], [-2.207, 11.213, -11.122], [-4.493, 6.705, -9.317], [-4.518, 15.619, -9.334], [-0.011, 6.691, -9.373], [-4.41, 11.172, -9.298], [0.008, 11.169, -9.328], [0.007, 2.24, -9.254], [-4.465, 4.463, -7.828], [-4.469, 8.925, -7.821], [-4.451, 13.406, -7.816], [0.001, -0.027, -7.814], [-0.019, 4.499, -7.812], [0.012, 8.923, -7.846], [-2.234, 13.403, -6.376], [-6.702, 8.936, -6.376], [2.234, 4.468, -6.376], [2.234, 8.936, -6.376], [-2.234, 4.468, -6.376], [-2.234, 8.936, -6.376], [-2.234, 11.169, -4.653], [-6.702, 6.702, -4.653], [-6.702, 11.169, -4.653], [2.234, 6.702, -4.653], [-2.234, 2.234, -4.653], [-2.234, 6.702, -4.653], [0.0, 11.169, -2.929], [-4.468, 6.702, -2.929], [-4.468, 11.169, -2.929], [-4.468, 15.637, -2.929], [0.0, 2.234, -2.929], [0.0, 6.702, -2.929], [-4.468, 4.468, -1.464], [-4.468, 8.936, -1.464], [-4.468, 13.403, -1.464], [0.0, 0.0, -1.464], [0.0, 4.468, -1.464], [0.0, 8.936, -1.464], [-2.234, 13.403, 0.0], [-6.702, 8.936, 0.0], [2.234, 4.468, 0.0], [2.234, 8.936, 0.0], [-2.234, 4.468, 0.0], [-2.234, 8.936, 0.0], [-2.234, 11.169, 1.724], [-6.702, 6.702, 1.724], [-6.702, 11.169, 1.724], [2.234, 6.702, 1.724], [-2.234, 2.234, 1.724], [-2.234, 6.702, 1.724], [0.0, 11.169, 3.447], [-4.468, 6.702, 3.447], [-4.468, 11.169, 3.447], [-4.468, 15.637, 3.447], [0.0, 2.234, 3.447], [0.0, 6.702, 3.447], [-4.468, 4.468, 4.912], [-4.468, 8.936, 4.912], [-4.468, 13.403, 4.912], [0.0, 0.0, 4.912], [0.0, 4.468, 4.912], [0.0, 8.936, 4.912], [-2.234, 13.403, 6.376], [-6.702, 8.936, 6.376], [2.234, 4.468, 6.376], [2.234, 8.936, 6.376], [-2.234, 4.468, 6.376], [-2.234, 8.936, 6.376], [-2.216, 11.167, 8.092], [-6.712, 6.703, 8.09], [-6.714, 11.168, 8.09], [2.262, 6.704, 8.09], [-2.205, 2.233, 8.09], [-2.232, 6.704, 8.091], [-4.467, 11.122, 9.802], [0.013, 6.735, 9.803], [-4.46, 15.613, 9.843], [-4.476, 6.699, 9.822], [0.022, 11.156, 9.823], [0.005, 2.246, 9.846], [-4.484, 13.333, 11.257], [0.006, 13.395, 11.247], [4.473, 8.927, 11.285], [0.021, 4.524, 11.26], [-4.47, 8.916, 11.288], [0.019, 8.938, 11.291], [-2.233, 13.337, 12.716], [-2.229, 4.513, 12.726], [-2.228, 8.931, 12.764], [-6.698, 13.398, 12.766], [-6.704, 8.955, 12.807], [2.25, 8.894, 12.815], [-2.901, 15.595, 14.299], [-1.54, 2.263, 14.3], [-7.496, 11.187, 14.416], [3.058, 6.66, 14.427], [-2.466, 11.16, 14.527], [-1.986, 6.699, 14.522], [-1.355, 13.908, 16.603], [-0.765, 8.377, 16.7], [-3.034, 3.89, 16.728], [-3.66, 9.424, 16.704], [-4.216, 15.077, 16.76], [-6.667, 13.364, 16.755], [-0.216, 2.715, 16.771], [-0.493, 5.543, 16.793], [-6.169, 7.791, 16.922], [-3.951, 12.247, 16.849], [1.728, 9.991, 16.9], [4.472, 8.896, 17.509], [-1.028, 11.146, 17.168], [-3.414, 6.66, 17.181], [-6.399, 10.569, 17.29], [1.959, 7.217, 17.3], [-3.349, 13.755, 19.463], [0.319, 4.172, 19.543], [-3.074, 10.948, 19.744], [-0.0, 6.989, 19.723], [-3.589, 16.475, 20.157], [-2.761, 8.154, 19.813], [-5.306, 6.449, 19.85], [-2.492, 5.323, 19.785], [-2.204, 2.541, 19.877], [0.57, 1.431, 20.182], [-0.531, 12.613, 19.86], [-0.258, 9.795, 19.861], [-5.544, 9.235, 19.988], [-5.853, 12.046, 20.005], [2.803, 5.872, 20.075], [2.504, 8.68, 20.092], [-0.918, 8.315, 22.7], [-3.123, 3.866, 22.854], [-1.187, 11.126, 22.66], [-3.414, 6.65, 22.759], [-1.466, 13.926, 22.719], [-3.966, 12.248, 22.649], [-3.679, 9.449, 22.86], [-6.189, 7.77, 22.96], [-4.255, 15.028, 22.881], [-6.469, 10.568, 22.876], [4.388, 8.888, 23.058], [1.871, 7.208, 22.881], [2.16, 4.419, 23.048], [-0.34, 2.76, 22.914], [1.602, 10.007, 22.845], [-0.605, 5.515, 22.477], [-3.033, 8.095, 25.811], [-0.799, 12.576, 25.623], [-3.308, 10.89, 25.7], [-5.534, 6.408, 26.01], [-3.569, 13.682, 25.716], [-6.096, 12.007, 25.905], [-5.82, 9.213, 25.822], [-3.863, 16.464, 25.838], [2.551, 5.872, 25.909], [0.338, 1.403, 25.832], [2.243, 8.656, 25.942], [-0.241, 6.967, 25.535], [0.039, 4.204, 25.867], [-2.464, 2.508, 25.775], [-0.512, 9.777, 25.605], [-2.74, 5.315, 25.738]]}, "structure_relaxed_in_r2scan": {"lattice_angstrom": [[4.468, 8.936, 0.0], [-8.936, 8.936, 0.0], [-0.216, 4.572, 45.291]], "species": ["Cd", "Cd", "Cd", "Cd", "Cd", "Cd", "Cd", "Cd", "Cd", "Cd", "Cd", "Cd", "Cd", "Cd", "Cd", "Cd", "Cd", "Cd", "Cd", "Cd", "Cd", "Cd", "Cd", "Cd", "Cd", "Cd", "Cd", "Cd", "Cd", "Cd", "Cd", "Cd", "Cd", "Cd", "Cd", "Cd", "Cd", "Cd", "Te", "Te", "Te", "Te", "Te", "Te", "Zn", "Zn", "Zn", "Zn", "Zn", "Zn", "Te", "Te", "Te", "Te", "Te", "Te", "Cd", "Cd", "Cd", "Cd", "Cd", "Cd", "Te", "Te", "Te", "Te", "Te", "Te", "Zn", "Zn", "Zn", "Zn", "Zn", "Zn", "Te", "Te", "Te", "Te", "Te", "Te", "Cd", "Cd", "Cd", "Cd", "Cd", "Cd", "Te", "Te", "Te", "Te", "Te", "Te", "Zn", "Zn", "Zn", "Zn", "Zn", "Zn", "Te", "Te", "Te", "Te", "Te", "Te", "Cd", "Cd", "Cd", "Cd", "Cd", "Cd", "Te", "Te", "Te", "Te", "Te", "Te", "Zn", "Zn", "Zn", "Zn", "Zn", "Zn", "Te", "Te", "Te", "Te", "Te", "Te", "Cd", "Cd", "Cd", "Cd", "Cd", "Cd", "Cd", "Cd", "Cd", "Cd", "Cd", "Cd", "Cd", "Cd", "Cd", "Cd", "Cd", "Cd", "Cd", "Cd", "Cd", "Cd", "Cd", "Cd", "Cd", "Cd", "Cd", "Cd", "Cd", "Cd", "Cd", "Cd", "Cd", "Cd", "Cd", "Cd", "Cd", "Cd", "Cd", "Cd", "Cd", "Cd", "Cd", "Cd", "Cd", "Cd", "Cd", "Cd", "Cd", "Cd", "Cd", "Cd", "Cd", "Cd", "Cd", "Cd", "Cd", "Cd", "Cd", "Cd", "Cd", "Cd", "Cd", "Cd", "Cd", "Cd", "Cd", "Cd", "Cd", "Cd"], "cartesian_positions_angstrom": [[-4.487, 13.217, -16.686], [-3.944, 7.611, -16.546], [1.347, 8.193, -16.778], [-1.146, 6.508, -16.627], [-3.674, 4.812, -16.611], [-0.849, 3.69, -16.772], [-4.79, 16.013, -16.529], [-0.603, 0.94, -16.249], [-6.741, 8.729, -16.486], [1.656, 5.393, -16.357], [-4.25, 10.4, -16.459], [-7.023, 11.529, -16.42], [1.117, 10.966, -16.309], [-1.714, 12.083, -16.487], [-1.987, 14.856, -16.183], [-1.47, 9.259, -16.237], [-3.169, 6.366, -13.788], [2.188, 6.926, -13.766], [-6.222, 10.231, -13.478], [-3.969, 14.683, -13.631], [-5.87, 7.463, -13.625], [-3.791, 11.896, -13.75], [-0.887, 10.808, -13.753], [1.896, 9.675, -13.498], [-0.099, 2.44, -13.417], [-2.933, 3.595, -13.576], [-0.388, 5.21, -13.829], [-0.587, 8.017, -13.436], [-8.693, 8.555, -13.431], [-6.55, 13.077, -13.327], [-1.194, 13.544, -13.014], [-3.433, 9.145, -12.99], [-2.304, 15.232, -11.012], [-2.256, 7.265, -11.046], [2.196, 5.798, -10.952], [-6.691, 11.793, -10.828], [-2.188, 2.31, -11.05], [-2.226, 11.343, -11.159], [-4.478, 6.705, -9.317], [-4.522, 15.629, -9.326], [-0.017, 6.71, -9.352], [-4.4, 11.166, -9.289], [-0.005, 11.165, -9.333], [-0.011, 2.223, -9.242], [-4.458, 4.464, -7.846], [-4.472, 8.914, -7.832], [-4.453, 13.41, -7.831], [0.0, -0.033, -7.814], [-0.026, 4.502, -7.825], [0.01, 8.932, -7.847], [-2.234, 13.403, -6.376], [-6.702, 8.936, -6.376], [2.234, 4.468, -6.376], [2.234, 8.936, -6.376], [-2.234, 4.468, -6.376], [-2.234, 8.936, -6.376], [-2.234, 11.169, -4.653], [-6.702, 6.702, -4.653], [-6.702, 11.169, -4.653], [2.234, 6.702, -4.653], [-2.234, 2.234, -4.653], [-2.234, 6.702, -4.653], [0.0, 11.169, -2.929], [-4.468, 6.702, -2.929], [-4.468, 11.169, -2.929], [-4.468, 15.637, -2.929], [0.0, 2.234, -2.929], [0.0, 6.702, -2.929], [-4.468, 4.468, -1.464], [-4.468, 8.936, -1.464], [-4.468, 13.403, -1.464], [0.0, 0.0, -1.464], [0.0, 4.468, -1.464], [0.0, 8.936, -1.464], [-2.234, 13.403, 0.0], [-6.702, 8.936, 0.0], [2.234, 4.468, 0.0], [2.234, 8.936, 0.0], [-2.234, 4.468, 0.0], [-2.234, 8.936, 0.0], [-2.234, 11.169, 1.724], [-6.702, 6.702, 1.724], [-6.702, 11.169, 1.724], [2.234, 6.702, 1.724], [-2.234, 2.234, 1.724], [-2.234, 6.702, 1.724], [0.0, 11.169, 3.447], [-4.468, 6.702, 3.447], [-4.468, 11.169, 3.447], [-4.468, 15.637, 3.447], [0.0, 2.234, 3.447], [0.0, 6.702, 3.447], [-4.468, 4.468, 4.912], [-4.468, 8.936, 4.912], [-4.468, 13.403, 4.912], [0.0, 0.0, 4.912], [0.0, 4.468, 4.912], [0.0, 8.936, 4.912], [-2.234, 13.403, 6.376], [-6.702, 8.936, 6.376], [2.234, 4.468, 6.376], [2.234, 8.936, 6.376], [-2.234, 4.468, 6.376], [-2.234, 8.936, 6.376], [-2.213, 11.168, 8.097], [-6.719, 6.704, 8.099], [-6.717, 11.167, 8.099], [2.251, 6.704, 8.098], [-2.205, 2.232, 8.096], [-2.236, 6.704, 8.096], [-4.461, 11.125, 9.792], [0.004, 6.747, 9.806], [-4.469, 15.627, 9.835], [-4.475, 6.704, 9.814], [0.027, 11.166, 9.818], [0.004, 2.253, 9.841], [-4.475, 13.342, 11.249], [0.012, 13.403, 11.25], [4.469, 8.938, 11.3], [0.006, 4.532, 11.267], [-4.451, 8.918, 11.291], [0.008, 8.957, 11.304], [-2.224, 13.359, 12.696], [-2.233, 4.532, 12.742], [-2.228, 8.94, 12.785], [-6.696, 13.4, 12.735], [-6.685, 8.973, 12.78], [2.237, 8.905, 12.809], [-2.871, 15.625, 14.304], [-1.494, 2.266, 14.296], [-7.506, 11.193, 14.399], [3.14, 6.657, 14.369], [-2.54, 11.19, 14.525], [-1.847, 6.715, 14.554], [-1.334, 13.907, 16.537], [-0.738, 8.368, 16.766], [-3.004, 3.892, 16.715], [-3.581, 9.432, 16.77], [-4.205, 15.076, 16.739], [-6.644, 13.359, 16.612], [-0.182, 2.706, 16.792], [-0.484, 5.534, 16.88], [-6.13, 7.778, 16.96], [-3.917, 12.253, 16.864], [1.76, 9.99, 16.898], [4.517, 8.878, 17.478], [-0.973, 11.152, 17.065], [-3.409, 6.657, 17.13], [-6.342, 10.559, 17.199], [1.988, 7.205, 17.24], [-3.419, 13.789, 19.42], [0.267, 4.18, 19.561], [-3.127, 10.951, 19.624], [-0.054, 7.009, 19.64], [-3.668, 16.474, 20.238], [-2.825, 8.152, 19.841], [-5.376, 6.459, 19.827], [-2.567, 5.327, 19.773], [-2.282, 2.55, 20.001], [0.511, 1.448, 20.122], [-0.608, 12.618, 19.816], [-0.332, 9.805, 19.896], [-5.609, 9.248, 19.998], [-5.892, 12.055, 19.99], [2.734, 5.888, 20.146], [2.444, 8.686, 20.108], [-0.872, 8.313, 22.714], [-3.075, 3.872, 22.877], [-1.14, 11.129, 22.631], [-3.364, 6.652, 22.683], [-1.404, 13.921, 22.732], [-3.9, 12.242, 22.456], [-3.628, 9.453, 22.96], [-6.133, 7.772, 22.876], [-4.185, 15.005, 22.984], [-6.402, 10.578, 22.857], [4.45, 8.89, 23.026], [1.912, 7.209, 22.959], [2.233, 4.418, 23.04], [-0.268, 2.777, 22.927], [1.658, 10.008, 22.953], [-0.544, 5.522, 22.398], [-3.053, 8.077, 25.948], [-0.828, 12.566, 25.716], [-3.333, 10.89, 25.714], [-5.551, 6.415, 25.952], [-3.597, 13.674, 25.905], [-6.124, 12.003, 25.954], [-5.856, 9.214, 25.85], [-3.893, 16.466, 25.856], [2.522, 5.862, 25.872], [0.316, 1.41, 25.826], [2.215, 8.649, 26.048], [-0.282, 6.961, 25.532], [0.023, 4.217, 26.031], [-2.472, 2.507, 25.788], [-0.533, 9.777, 25.7], [-2.761, 5.313, 25.75]]}}], "notes_on_the_results": {"notes": ["along (001) this ordered alloy is a stack of pure planes, and the search tried only three of each face's four endings, so which parent compound's layer meets the contact, and a surplus of up to a plane, may come from that limit or from only a slight preference"]}, "run_times": ["structure search with the learned potential PET-MAD, 4 runs (116 to 198 atoms): 508 to 1,175 s each on 16 vCPUs (AMD EPYC).", "r²SCAN relaxation in our DFT code, 3 runs (157 to 198 atoms): 422 to 935 s each on 60 vCPUs (AMD EPYC).", "r²SCAN single point in our DFT code (192 atoms): 1,348 s on 60 vCPUs (AMD EPYC).", "r²SCAN single point in our DFT code, 2 runs (157 to 198 atoms): 193 to 221 s each on 60 vCPUs (AMD EPYC).", "r²SCAN relaxation in our DFT code (116 atoms): 214 s on 16 vCPUs (Intel Xeon).", "r²SCAN single point in our DFT code (116 atoms): 304 s on 16 vCPUs (Intel Xeon)."]}